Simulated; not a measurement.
{"formula": "CsLiMo3O10", "space_group": "Pnma", "property": "Bader charges", "method": {"name": "r²SCAN, with Bader's analysis of the density", "program": "our DFT code", "known_error": "In our tests on over 100 crystals, our DFT code's and VASP's mean charges of an element differed by 0.01 e in the median, and by about 0.3 e at most, in perchlorates, where our DFT code's match a calculation with all the electrons."}, "notes": ["Sites are numbered by element in the order of the structure's list, and are given only where an element's atoms differ by 0.05 e or more.", "A Bader charge is not an oxidation state: in a salt it's usually smaller, and in an alloy it also counts how the atoms share the space.", "Our own script averages the atoms' charges, and gives any maximum of the density on a bond between two like atoms of a non-metal or metalloid to those atoms.", "The remaining notes are on the crystal's structure and ground state.", "In a wide-gap oxide of Ti, V, Nb, Ta, Mo or W, the gap in r²SCAN is typically 0 to 15% below the measured edge of absorption, by our tests."], "values": {"mean_charges_e": {"Cs": 0.93, "Li": 0.91, "Mo": 2.8, "O": -1.02}, "charges_of_unlike_sites_e": {"O1": -1.16, "O2": -0.93, "O3": -1.01, "O4": -1.16, "O5": -0.85, "O6": -1.17, "O7": -0.96}, "mean_basin_volumes_Å3": {"Cs": 35.2, "Li": 3.3, "Mo": 9.2, "O": 15.8}}, "structure": {"cell": {"a": 8.76, "b": 7.558, "c": 14.004}, "sites": [["Cs", "4c", 0.0937, 0.25, 0.1022], ["Li", "4c", 0.0593, 0.25, 0.8456], ["Mo", "4c", 0.1722, 0.25, 0.5983], ["Mo", "8d", 0.1339, 0.5001, 0.4023], ["O", "4c", 0.137, 0.25, 0.4353], ["O", "4c", 0.1465, 0.25, 0.7195], ["O", "4c", 0.3688, 0.25, 0.5823], ["O", "4c", 0.4177, 0.25, 0.9173], ["O", "8d", 0.0952, 0.0281, 0.2844], ["O", "8d", 0.1144, 0.0145, 0.5632], ["O", "8d", 0.173, 0.0471, 0.9068]], "relaxed_in": "r²SCAN", "starting_structure": "a measured one from the Crystallography Open Database"}, "ground_state": {"method": "r²SCAN", "program": "our DFT code", "energy_above_hull_meV_per_atom": 1, "magnetic_order": "none"}, "notes_on_the_results": {"notes": ["The basins leave out 3% of the cell, where the density is under 0.001 electrons per bohr³."]}, "run_times": {"this_property": ["Our DFT code, r²SCAN single point with Bader charges (60 atoms, 48 k-points): 54 s on 16 vCPUs (AMD EPYC)."]}}